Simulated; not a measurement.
{"material": "amorphous SiO₂/largely crystalline HfO₂ with an oxide layer of 50% Sc and 50% Ta, at 10.9×10¹⁴ cations/cm²", "family": "thinner and thicker dipole layers between amorphous silica and largely crystalline hafnia", "design": {"dopant": "Ta", "codopant": "Sc", "share": 50, "cations": 12}, "added_cations_1e14_per_cm2": {"Sc": 5.44, "Ta": 5.44}, "method": "Learned potentials made this structure. NEP89 quenched the two films, and PET-MAD relaxed them, and then, with every mass set to 25 u, melted the middle of the stack at 5000 K, held it at 3200 K for 4.5 ps, cooled it to 1400 K in 9 ps and then to 100 K, and relaxed it. r²SCAN at 500 eV (PAW, Γ point, dipole correction) then relaxed it for up to 12 steps, towards 0.12 eV/Å. Atoms tagged 0 stayed where the potentials put them, and those tagged 2 moved as one body. The undoped stacks' and crystalline oxides' values were calculated beforehand in the DFT code, with the same PAW files. A threshold shift is the vacuum step of a blank, which is the same stack with a layer of HfO₂, less this stack's. The blank's layer has as many cations as this one. What HSE06 adds to the blank is taken from a blank with eight. No cell was tested for whether bonds still join the silica to the hafnia.", "check_against_measurements": "At this dose the method failed its check. With La, Al and Y, mean shifts from the blank were 0.37 V off, where predicting no shift gives 0.29, though the three came out in the measured order. From the stack with no layer, which wasn't the check's zero, they were 0.20 V off. The measured values were interpolated or scaled from other doses, and the other elements and quantities are unchecked at this one. Measured with Sc alone, in other stacks: −0.05 V for a whole film of its oxide, with fixed charge taken out (Adachi et al., ECS Transactions 11(4), 157, 2007). Measured with Ta alone, in other stacks: about +0.1 V from a cap of unknown dose (Sato et al., VLSI Symposium 2008).", "limits": "There is no silicon channel, gate metal or fixed charge, and the layer was put at the interface by hand. The potentials have no explicit long-range electrostatics. PET-MAD's energies favour large dipoles more than r²SCAN's do, so it probably exaggerates differences between layers. The slab's free faces can set its gap. The melt's height is fixed by an assumed volume for each oxide, which the added thickness mostly repeats.", "note": "This is one small glass. Its step scatters from glass to glass by 0.6 to 1.2 V, depending on the layer, so only the mean of many is a prediction. A state's shares are as the DFT code divides it among the atoms, and another division would give other shares.", "zero_of_the_shifts": "The blank only adds HfO₂ to HfO₂, which should shift nothing, yet its vacuum step lies 0.41 ± 0.05 V from that of the stack with no layer, for an unknown cause. So the zero of these shifts is unsure by about that much, and those from the blank were mostly more negative than the measured ones. This layer's mean shift is negative from the blank and positive from the stack with no layer, so the calculation doesn't show which way it moves a threshold.", "threshold_shift_of_all_cells_V": {"mean": -0.111, "standard_error": 0.075, "cells": 128, "mean_from_the_stack_with_no_layer": 0.299}, "r2SCAN": {"vacuum_step_hafnia_less_silica_eV": -2.606, "slab_gap_eV": 3.709, "highest_filled_state_shares": {"Si": 0.04, "O": 0.95, "Hf": 0.0, "Sc": 0.0, "Ta": 0.0}, "lowest_empty_state_shares": {"Si": 0.01, "O": 0.36, "Hf": 0.04, "Sc": 0.03, "Ta": 0.56}, "threshold_shift_V": 1.103, "largest_force_left_eV_per_angstrom": 0.043, "dopants": {"Sc": {"effective_coordination_number": 4.97, "oxygen_bond_angstrom": 2.083, "share_of_its_oxygens_on_Si": 0.37, "share_of_its_oxygens_on_Hf": 0.41}, "Ta": {"effective_coordination_number": 5.03, "oxygen_bond_angstrom": 1.944, "share_of_its_oxygens_on_Si": 0.23, "share_of_its_oxygens_on_Hf": 0.31}}, "Si_O_Si_bridges": 42, "oxygens_on_one_Si": 12, "O_O_bonds": 0}, "structure_from_the_learned_potentials": {"cell_angstrom": [10.5, 10.5, 30.0], "elements": "Si O O Si O O Si O O O O O O O O O O O Si Si O Si O O O O Si Si O O Si O O Si Si O Si O Si Si O O O O Si Si O O O O O O O Si Si O O O Si Si Si O O Si O O O Si O O O Si O O O O Hf O O O O Hf O O O O Hf O O O O O O Hf O Hf O O Hf O O O O Hf Hf Hf Hf Hf O Hf Hf Hf Hf O Hf Hf Hf O Hf O O O O Hf O Hf O O O O O O O O O O Hf O O Hf O Hf O O O Sc O Ta O Sc Sc O Ta O O Ta O O Sc Ta O O O O Sc O O Ta O O O O O O O O Ta O O Sc", "tags": "001001101000110110010000100110111011001001111000011011011100100101110101111211211112112222121222212212221121211121221122111221112212122211222112111111111111111111111111111111111111", "positions_angstrom": [[9.808, 4.388, 5.85], [6.827, 3.411, 7.643], [9.654, 5.481, 14.514], [0.954, 9.727, 6.297], [6.502, 7.398, 5.301], [4.942, 6.805, 9.698], [2.973, 4.485, 9.02], [2.878, 5.903, 8.206], [8.681, 7.532, 9.652], [0.759, 0.532, 5.311], [5.803, 4.938, 5.853], [9.678, 7.114, 7.305], [5.605, 8.241, 13.658], [3.99, 3.832, 15.139], [9.866, 4.404, 7.464], [3.109, 8.429, 8.938], [8.346, 1.935, 11.728], [4.779, 7.23, 7.138], [6.358, 0.833, 6.285], [10.426, 0.322, 10.451], [8.28, 4.0, 5.455], [10.03, 7.358, 5.742], [0.396, 3.266, 5.357], [7.738, 0.859, 7.184], [6.059, 4.498, 10.161], [0.888, 8.255, 5.616], [6.811, 3.658, 6.047], [9.811, 6.814, 10.642], [2.556, 9.442, 11.298], [4.859, 0.7, 7.001], [10.476, 4.343, 8.95], [1.611, 8.781, 13.594], [5.654, 5.713, 14.707], [3.263, 0.778, 7.435], [5.82, 3.364, 8.949], [3.44, 4.829, 10.558], [3.914, 7.117, 8.481], [10.159, 9.804, 7.319], [2.86, 3.292, 16.168], [6.037, 6.415, 6.496], [4.265, 3.652, 8.462], [10.003, 3.855, 12.509], [5.962, 1.976, 9.696], [1.522, 3.778, 8.926], [4.914, 5.536, 10.692], [0.844, 1.93, 6.162], [7.196, 6.24, 7.655], [6.655, 10.052, 5.304], [10.175, 5.834, 5.175], [1.0, 10.104, 9.478], [0.072, 5.781, 9.671], [2.39, 1.992, 6.725], [0.557, 7.623, 11.294], [2.57, 9.751, 9.694], [7.415, 8.677, 5.698], [9.776, 2.49, 17.457], [9.427, 3.536, 9.879], [3.304, 0.579, 9.065], [9.21, 0.554, 7.831], [8.287, 7.394, 8.073], [9.624, 2.788, 11.318], [6.299, 2.237, 5.44], [8.869, 8.301, 5.054], [1.176, 8.923, 12.07], [10.222, 1.77, 7.362], [3.513, 6.765, 14.381], [3.211, 1.877, 16.868], [4.995, 6.78, 13.613], [7.6, 8.695, 7.34], [9.118, 0.421, 9.455], [2.43, 9.941, 6.965], [9.0, 5.057, 13.052], [6.118, 0.162, 21.268], [9.427, 7.81, 20.707], [6.22, 5.282, 21.251], [6.191, 8.952, 24.935], [6.164, 3.975, 19.533], [1.246, 8.285, 19.92], [2.693, 8.955, 24.937], [7.401, 2.306, 18.775], [2.593, 9.953, 17.36], [9.842, 9.236, 19.374], [4.179, 8.204, 19.742], [4.438, 6.549, 22.932], [5.998, 9.232, 17.586], [2.952, 4.591, 17.229], [4.436, 2.551, 24.509], [9.689, 6.513, 24.894], [0.939, 9.274, 23.124], [2.689, 3.7, 24.946], [9.635, 2.604, 20.442], [6.187, 1.258, 24.88], [8.96, 1.738, 15.115], [2.69, 10.389, 23.403], [0.932, 1.304, 22.924], [6.191, 10.39, 23.407], [4.435, 1.299, 22.923], [1.363, 2.728, 18.906], [9.691, 10.393, 23.41], [9.691, 8.957, 24.941], [9.655, 5.383, 21.331], [4.44, 9.272, 23.118], [7.94, 1.302, 22.927], [4.441, 7.805, 24.513], [0.939, 1.558, 20.737], [7.979, 1.337, 20.735], [0.937, 2.551, 24.514], [2.78, 4.164, 19.548], [6.184, 3.7, 24.936], [0.749, 6.594, 20.848], [7.914, 6.479, 20.781], [9.875, 4.006, 18.855], [7.942, 7.806, 24.514], [6.295, 7.867, 21.228], [6.188, 5.14, 23.412], [2.688, 5.141, 23.419], [4.614, 6.671, 20.894], [0.742, 0.262, 19.048], [0.94, 7.808, 24.518], [9.688, 1.261, 24.884], [4.43, 2.879, 19.216], [2.652, 0.218, 21.121], [7.62, 3.584, 16.108], [9.69, 5.143, 23.42], [7.943, 6.552, 22.931], [1.273, 1.204, 17.227], [9.796, 0.181, 21.253], [7.017, 7.335, 18.993], [7.94, 4.026, 23.126], [7.944, 9.274, 23.121], [2.665, 2.81, 21.085], [2.69, 6.512, 24.89], [1.319, 7.166, 16.079], [2.685, 1.258, 24.874], [0.939, 4.027, 23.132], [6.193, 6.51, 24.884], [6.059, 9.271, 19.72], [7.803, 7.129, 16.223], [4.435, 4.023, 23.121], [7.938, 2.554, 24.513], [9.687, 3.702, 24.946], [4.424, 1.548, 20.782], [4.554, 0.212, 19.212], [0.936, 6.554, 22.936], [7.967, 10.133, 19.558], [6.274, 3.58, 14.526], [1.31, 3.015, 15.801], [7.783, 1.863, 16.909], [9.822, 8.003, 17.816], [4.531, 0.187, 16.97], [2.706, 9.532, 19.356], [4.343, 7.524, 16.644], [9.981, 6.962, 16.215], [0.59, 0.169, 15.697], [5.746, 10.325, 11.955], [9.239, 10.267, 15.25], [8.591, 10.478, 16.973], [9.657, 8.432, 14.994], [9.807, 3.662, 15.593], [6.355, 7.349, 17.24], [10.403, 9.961, 11.844], [8.971, 6.197, 11.896], [0.943, 5.233, 19.365], [6.079, 1.379, 16.395], [6.461, 1.642, 11.535], [0.368, 1.788, 10.99], [5.097, 6.027, 12.203], [4.163, 5.733, 16.069], [2.676, 5.688, 21.214], [4.512, 5.318, 19.45], [7.537, 10.097, 14.312], [7.558, 4.373, 13.309], [5.85, 1.802, 13.586], [8.044, 4.889, 19.347], [6.278, 2.644, 21.015], [4.225, 10.07, 15.033], [5.751, 10.244, 13.775], [9.906, 5.129, 17.075], [5.669, 5.454, 17.216], [2.555, 8.599, 15.25]]}, "structure_after_r2SCAN": {"cell_angstrom": [10.5, 10.5, 30.0], "elements": "Si O O Si O O Si O O O O O O O O O O O Si Si O Si O O O O Si Si O O Si O O Si Si O Si O Si Si O O O O Si Si O O O O O O O Si Si O O O Si Si Si O O Si O O O Si O O O Si O O O O Hf O O O O Hf O O O O Hf O O O O O O Hf O Hf O O Hf O O O O Hf Hf Hf Hf Hf O Hf Hf Hf Hf O Hf Hf Hf O Hf O O O O Hf O Hf O O O O O O O O O O Hf O O Hf O Hf O O O Sc O Ta O Sc Sc O Ta O O Ta O O Sc Ta O O O O Sc O O Ta O O O O O O O O Ta O O Sc", "tags": "001001101000110110010000100110111011001001111000011011011100100101110101111211211112112222121222212212221121211121221122111221112212122211222112111111111111111111111111111111111111", "positions_angstrom": [[9.808, 4.388, 5.85], [6.827, 3.411, 7.643], [9.668, 5.42, 14.386], [0.954, 9.727, 6.297], [6.502, 7.398, 5.301], [4.937, 6.787, 9.697], [2.97, 4.479, 9.005], [2.878, 5.903, 8.206], [8.692, 7.551, 9.645], [0.759, 0.532, 5.311], [5.803, 4.938, 5.853], [9.678, 7.114, 7.305], [5.684, 8.051, 13.641], [4.02, 3.638, 14.944], [9.866, 4.404, 7.464], [3.125, 8.434, 8.933], [8.41, 1.838, 11.683], [4.779, 7.23, 7.138], [6.358, 0.833, 6.285], [10.434, 0.272, 10.451], [8.28, 4.0, 5.455], [10.03, 7.358, 5.742], [0.396, 3.266, 5.357], [7.738, 0.859, 7.184], [6.09, 4.466, 10.099], [0.888, 8.255, 5.616], [6.811, 3.658, 6.047], [9.829, 6.809, 10.59], [2.577, 9.448, 11.29], [4.859, 0.7, 7.001], [10.49, 4.326, 8.932], [1.662, 8.646, 13.544], [5.715, 5.518, 14.624], [3.263, 0.778, 7.435], [5.816, 3.338, 8.922], [3.446, 4.808, 10.542], [3.914, 7.117, 8.481], [10.159, 9.804, 7.319], [2.85, 3.108, 15.926], [6.037, 6.415, 6.496], [4.265, 3.652, 8.462], [10.044, 3.78, 12.477], [5.948, 1.926, 9.632], [1.53, 3.758, 8.91], [4.94, 5.478, 10.633], [0.844, 1.93, 6.162], [7.196, 6.24, 7.655], [6.655, 10.052, 5.304], [10.175, 5.834, 5.175], [0.99, 10.031, 9.481], [0.086, 5.768, 9.636], [2.39, 1.992, 6.725], [0.572, 7.613, 11.244], [2.574, 9.744, 9.683], [7.415, 8.677, 5.698], [9.784, 2.308, 17.209], [9.455, 3.504, 9.866], [3.28, 0.588, 9.068], [9.21, 0.554, 7.831], [8.287, 7.394, 8.073], [9.667, 2.724, 11.275], [6.299, 2.237, 5.44], [8.869, 8.301, 5.054], [1.213, 8.878, 12.043], [10.222, 1.77, 7.362], [3.566, 6.552, 14.274], [3.175, 1.696, 16.641], [5.061, 6.601, 13.55], [7.6, 8.695, 7.34], [9.116, 0.385, 9.461], [2.43, 9.941, 6.965], [9.014, 4.993, 12.935], [6.085, 0.011, 21.02], [9.402, 7.648, 20.473], [6.186, 5.133, 20.994], [6.16, 8.811, 24.684], [6.133, 3.848, 19.251], [1.229, 8.142, 19.717], [2.662, 8.814, 24.686], [7.407, 2.145, 18.52], [2.587, 9.741, 17.088], [9.824, 9.079, 19.157], [4.159, 8.066, 19.513], [4.407, 6.408, 22.681], [5.985, 9.073, 17.346], [2.943, 4.376, 17.026], [4.405, 2.41, 24.258], [9.659, 6.372, 24.642], [0.909, 9.133, 22.872], [2.659, 3.559, 24.695], [9.612, 2.439, 20.209], [6.156, 1.118, 24.628], [8.925, 1.62, 14.859], [2.659, 10.248, 23.152], [0.901, 1.162, 22.672], [6.161, 10.249, 23.155], [4.405, 1.158, 22.672], [1.323, 2.572, 18.683], [9.66, 10.252, 23.158], [9.66, 8.816, 24.69], [9.631, 5.227, 21.093], [4.41, 9.131, 22.866], [7.909, 1.162, 22.676], [4.411, 7.664, 24.262], [0.913, 1.394, 20.487], [7.952, 1.204, 20.467], [0.906, 2.41, 24.262], [2.742, 4.005, 19.325], [6.154, 3.559, 24.685], [0.719, 6.439, 20.602], [7.891, 6.317, 20.536], [9.857, 3.841, 18.602], [7.912, 7.665, 24.263], [6.27, 7.716, 20.983], [6.157, 4.999, 23.161], [2.658, 5.0, 23.168], [4.58, 6.525, 20.647], [0.734, 0.096, 18.794], [0.91, 7.666, 24.267], [9.657, 1.12, 24.633], [4.404, 2.729, 18.97], [2.63, 0.062, 20.874], [7.631, 3.423, 15.902], [9.659, 5.002, 23.169], [7.912, 6.41, 22.68], [1.228, 1.058, 16.98], [9.779, 0.022, 21.01], [7.022, 7.185, 18.768], [7.91, 3.884, 22.875], [7.913, 9.133, 22.87], [2.64, 2.655, 20.851], [2.659, 6.371, 24.638], [1.34, 6.979, 15.944], [2.655, 1.117, 24.623], [0.908, 3.886, 22.88], [6.162, 6.369, 24.633], [6.043, 9.117, 19.478], [7.831, 6.982, 16.01], [4.404, 3.882, 22.87], [7.907, 2.413, 24.262], [9.656, 3.561, 24.694], [4.407, 1.4, 20.524], [4.532, 0.068, 18.955], [0.905, 6.413, 22.684], [7.948, 9.997, 19.302], [6.313, 3.373, 14.312], [1.298, 2.882, 15.557], [7.796, 1.676, 16.657], [9.816, 7.847, 17.621], [4.537, 0.053, 16.75], [2.682, 9.368, 19.1], [4.334, 7.302, 16.529], [10.006, 6.8, 16.013], [0.595, 0.11, 15.408], [5.749, 10.043, 11.761], [9.283, 10.135, 14.927], [8.608, 10.317, 16.654], [9.698, 8.293, 14.813], [9.793, 3.508, 15.339], [6.379, 7.191, 17.017], [10.432, 9.938, 11.876], [8.989, 6.152, 11.821], [0.915, 5.076, 19.13], [6.083, 1.225, 16.119], [6.572, 1.337, 11.338], [0.42, 1.737, 10.95], [5.196, 5.88, 12.148], [4.201, 5.509, 15.944], [2.643, 5.536, 20.984], [4.457, 5.173, 19.22], [7.587, 9.953, 14.006], [7.599, 4.27, 13.18], [5.88, 1.598, 13.327], [8.026, 4.725, 19.122], [6.259, 2.495, 20.738], [4.25, 9.895, 14.847], [5.767, 10.055, 13.577], [9.886, 4.956, 16.871], [5.72, 5.254, 17.094], [2.636, 8.411, 15.184]]}, "run_times": ["melt and quench of 2 cells with the learned potential PET-MAD, 64 runs (180 atoms): 2,666 to 7,675 s each on 4 vCPUs (AMD EPYC, Intel Xeon).", "r²SCAN relaxation, 128 runs (180 atoms): 144 to 955 s each on 16 vCPUs (AMD EPYC, Intel Xeon).", "HSE06 single point, 4 runs (180 atoms): 532 to 933 s each on 16 vCPUs (AMD EPYC)."]}